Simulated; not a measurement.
{"property": "XPS core-level shifts at a defect", "host": "zinc-blende AlAs", "formula": "AlAs", "space_group": "F-43m", "defect": "a vacancy of Al next to a vacancy of As", "symbol": "v_Al–v_As(0)", "charge": 0, "series": ["Core-level shifts of the host's atoms around native defects in zinc-blende AlAs"], "method": "Every value is calculated by DFT, and not measured, in the plane-wave PAW program VASP 6.6.1. The cell has 216 sites, on a lattice from r²SCAN in our DFT code, with one mean-value k-point, a cutoff of 320 eV and the PAW files Al_GW and As_GW. The start is the lowest state of this charge in an earlier search of many sites, shapes and spins, in r²SCAN and HSE06. Its relaxation is in the meta-GGA r²SCAN, as a closed shell. That state's bonds, charges and core levels are used to choose at most three atoms, within 5.5 Å of the defect. On that structure, r²SCAN, the screened hybrid HSE06 and the GGA PBEsol give each one's binding energy as the difference of two total energies (ΔSCF), without and with a whole core hole. Its electron leaves the cell, the valence electrons relax, and the atoms and the other core electrons are held. The hole has no spin, and there is no spin–orbit coupling. Such an energy holds a constant of the PAW file, so only its shift is given, from a reference in the same supercell. Our own code aligns each cell with the perfect one by its far atoms' core levels, and takes out the potential of a charged defect's images, as Kumagai and Oba's point charges (Phys. Rev. B 89, 195205) in the crystal's calculated static permittivity. Bader charges are from critic2, with the smooth valence density summed in the whole density's basins, so they can differ from all-electron ones. The warm-ups start from neutral atoms' density, which in a charged cell draws a harmless warning from VASP's mixer (BRMIX).", "definitions": "A positive shift is to a higher binding energy. It's that between two peaks of one sample, with one Fermi level, in the limit of few defects. A defect that moves the Fermi level also moves all the peaks together, which isn't counted. A charged defect's own potential is counted, with no screening by free carriers or by a nearby defect of the other sign. The initial-state part is from the Kohn–Sham core level in the ground state, and the screening part is the rest, which is negative where the electrons screen the hole better than at the reference. The final state is the one that an SCF with a closed shell reached, and there are no satellites, widths or intensities. Few atoms lie beside a dilute defect, so a shift doesn't show that its peak could be seen. A small v is a vacancy.", "lab_check": "This method missed its lab check, whose mark was a mean miss of 25%. On 36 shifts of a host's atom with one or two known bonds changed, r²SCAN's mean miss was 0.63 eV, or 56% of the measured shifts' mean size (59% in HSE06 and 52% in PBEsol). Of the 34 that were measured at 0.3 eV or more, it gave 33 the right sign and 1 almost no shift, but it gave the smaller shift of Si–H in silicon the wrong sign. All are lines of O, C, Si, Ge or As, so no metal's line was checked, and none was measured at a lone defect in a bulk crystal. They are of the same bond at a surface, at an interface or in a film, where its strain, screening and charge differ. Our shift was too large in 13 of the 14 where our defect was charged (mostly O–H), and too small in 15 of the 22 where it was neutral. On 6 shifts between two forms of a guest, mostly in heavily doped or implanted samples, r²SCAN's mean miss was 2.55 eV (89%), with every sign right. Most of that miss is from two shifts in SiO₂ between forms of opposite charge, which it made about 2.5 times too large.", "known_error": "In our tests in r²SCAN, a cell about twice as large moved 35 shifts at 16 charged defects by a mean 0.02 eV (1.5% of their mean size) and at most 0.08, and 12 shifts at 6 neutral ones by a mean 0.04 eV (6%) and at most 0.15, at a deep defect in silicon. A cutoff of 600 eV with harder PAW files for the light elements moved 20 shifts by a mean 0.01 eV (0.7%). Like atoms' core levels in the perfect cells differ by up to 0.04 eV, and mostly by under 0.01, so a shift of under 0.1 eV means little. Searching 61 defects again, with three times the random moves, found a lower state at 7 of their 183 stable charges (4%).", "notes": ["With one k-point, atoms that should be alike beside a deep defect in silicon can differ in their places and shifts, and the most shifted of them is the one given. This host has shown the same error.", "In our tests on a few gas molecules, the frozen core of this PAW file for Al put two Al 2p shifts a mean 0.15 eV (12%) off all-electron ΔSCF's in PySCF.", "This PAW file for As freezes the shallow 3d shell that holds the hole, which can put its shifts off, above all beside O or F. "], "lines": [{"line": "Al 2p", "atom": "Al6", "which": "the Al whose bonds the defect changes most, or one of several such, which is on or near a site of its own, 3.0 Å from the nearest part of the defect", "neighbours_in_r²SCAN": "3 As at 2.39 to 2.41 Å", "Bader_charge_in_r²SCAN_e": 1.89, "against": "the line of Al in the perfect crystal", "note": "With the hole the lowest empty level lies only 0.09 eV in r²SCAN and 0.05 eV in PBEsol above the highest filled one, at this k-point. So some charge may have fallen towards that hole, or another final state may lie close by, and this shift is less sure.", "shift_eV": {"r²SCAN": 0.66, "HSE06": 0.78, "PBEsol": 0.61}, "agreement_between_methods": "The three methods agree on the sign. They span 0.17 eV, or 25% of their mean size.", "parts_in_r²SCAN_eV": {"initial_state": 0.76, "screening": -0.1}, "alignment_and_images_included_in_r²SCAN_eV": -0.08, "reference_sites_in_r²SCAN": [{"neighbours": "4 As at 2.46 Å", "Bader_charge_e": 1.99}]}, {"line": "As 3d", "atom": "As2", "which": "the As whose bonds the defect changes most, or one of several such, which is on or near a site of its own, 2.2 Å from the nearest part of the defect", "neighbours_in_r²SCAN": "3 Al at 2.40 to 2.43 Å", "Bader_charge_in_r²SCAN_e": -1.8, "against": "the line of As in the perfect crystal", "shift_eV": {"r²SCAN": -0.98, "HSE06": -0.98, "PBEsol": -0.86}, "agreement_between_methods": "The three methods agree on the sign. They span 0.12 eV, or 13% of their mean size.", "parts_in_r²SCAN_eV": {"initial_state": -0.92, "screening": -0.06}, "alignment_and_images_included_in_r²SCAN_eV": -0.08, "reference_sites_in_r²SCAN": [{"neighbours": "4 Al at 2.46 Å", "Bader_charge_e": -1.99}]}, {"line": "As 3d", "atom": "As16", "which": "of the As at and around the defect, the one with the largest positive initial-state shift, which is on or near a site of its own, 4.0 Å from the nearest part of the defect", "neighbours_in_r²SCAN": "4 Al at 2.41 to 2.51 Å", "Bader_charge_in_r²SCAN_e": -2.0, "against": "the line of As in the perfect crystal", "shift_eV": {"r²SCAN": 0.42, "HSE06": 0.42, "PBEsol": 0.36}, "agreement_between_methods": "The three methods agree on the sign. They span 0.06 eV, or 15% of their mean size.", "parts_in_r²SCAN_eV": {"initial_state": 0.44, "screening": -0.02}, "alignment_and_images_included_in_r²SCAN_eV": -0.08, "reference_sites_in_r²SCAN": [{"neighbours": "4 Al at 2.46 Å", "Bader_charge_e": -1.99}]}], "structure_in_r²SCAN": {"shape": "A 4-fold site of As is empty. A 4-fold site of Al is empty. The two empty sites are 2.46 Å apart.", "largest_force_eV_per_Å": 0.03, "triplet_above_the_closed_shell_at_this_structure_and_k_point_eV": 1.04, "nearest_and_most_shifted_atoms": {"columns": "atom, x, y and z (Å from the defect's middle), Bader charge (e), and initial-state shift (eV; Al 2p and As 3d) from its own site in the perfect crystal, or for one of the defect's own atoms from its reference", "rows": ["As1 -0.588 1.972 -1.971 -1.80 -0.92", "As2 1.972 1.977 0.589 -1.80 -0.92", "As3 1.972 -0.589 -1.977 -1.80 -0.92", "Al4 -2.434 1.081 2.433 +1.89 +0.75", "Al5 -2.434 -2.432 -1.081 +1.89 +0.75", "Al6 1.081 -2.435 2.435 +1.89 +0.76", "Al7 0.631 3.456 -3.455 +1.97 -0.39", "Al8 3.458 0.629 -3.458 +1.97 -0.39", "Al9 3.458 3.458 -0.629 +1.97 -0.39", "Al10 3.525 -2.021 -0.833 +1.96 -0.29", "Al11 3.525 0.833 2.021 +1.96 -0.29", "Al12 -2.021 0.830 -3.524 +1.97 -0.29", "Al13 -2.021 3.524 -0.830 +1.97 -0.29", "Al14 0.831 -2.025 -3.527 +1.97 -0.29", "Al15 0.831 3.527 2.025 +1.97 -0.29", "As16 -3.554 -3.554 0.733 -2.00 +0.44", "As17 -3.554 -0.732 3.554 -2.00 +0.44"]}, "primitive_cell_Å": ["2.8394 -2.8394 0.0000", "-2.8394 0.0000 -2.8393", "2.8394 2.8394 0.0000"], "supercell_matrix": [[-3, -6, -3], [-3, 0, 3], [-3, 0, -3]], "nearest_image_Å": 17}, "run_times": ["r²SCAN relaxation in VASP, with core levels and a triplet's single point (214 atoms): 1,128 s on 16 vCPUs (AMD EPYC).", "r²SCAN relaxation of the perfect cell in VASP, with core levels (216 atoms): 472 s on 16 vCPUs (AMD EPYC).", "r²SCAN single point in VASP, and its Bader charges in critic2, 2 runs (214 to 216 atoms): 317 to 341 s each on 16 vCPUs (AMD EPYC).", "r²SCAN single points without a core hole and with each, in VASP, from a semilocal warm-up, 3 runs (214 to 216 atoms): 641 to 2,370 s each on 16 vCPUs (AMD EPYC).", "HSE06 single point without a core hole, in VASP, from a semilocal warm-up, 2 runs (214 to 216 atoms): 947 to 1,316 s each on 16 vCPUs (AMD EPYC).", "HSE06 single point with a core hole, in VASP, from a semilocal warm-up, 5 runs (214 to 216 atoms): 1,372 to 1,869 s each on 16 vCPUs (AMD EPYC, Intel Xeon).", "PBEsol single points without a core hole and with each, in VASP, from a semilocal warm-up, 3 runs (214 to 216 atoms): 235 to 666 s each on 16 vCPUs (AMD EPYC).", "PBEsol single point without a core hole, in VASP, from a semilocal warm-up (216 atoms): 310 s on 16 vCPUs (AMD EPYC)."]}